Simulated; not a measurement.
{"formula": "InAs", "space_group": "P6_3mc", "property": "refractive index and optical absorption", "method": {"name": "r²SCAN+rVV10 by independent particles, moved to HSE06's gap, without excitons, local fields, phonons or spin–orbit coupling", "program": "dft", "known_error": "In our tests on 54 crystals with direct gaps over 1.2 eV, it missed the refractive index measured below the gap by 3% on average, while Abbe numbers were about a quarter too high, and absorption near the edge was often only half the measured."}, "caution": "Some of these results are doubtful; see the notes after them.", "values": {"refractive_index_at_long_wavelengths": 3.38, "electronic_permittivity": 11.4, "refractive_index_at_589_nm": 3.61, "refractive_index_at_589_nm_by_polarisation": {"across c": 3.62, "along c": 3.59}, "birefringence_at_long_wavelengths": 0.015, "birefringence_at_589_nm": 0.03, "abbe_number": null, "onset_of_direct_absorption_at_1_per_μm_eV": 0.58, "onset_above_band_gap_eV": 0.11, "onset_of_direct_absorption_at_10_per_μm_eV": 2.36, "direct_absorption_at_589_nm_per_μm": 7.6, "efficiency_of_an_ideal_solar_cell_0.5_μm_thick_by_direct_absorption_percent": 12.3}, "measured": ["Measured on InAs (cubic, F-43m): electronic permittivity 12.25.", "Measured on InAs (F-43m): electronic permittivity 12.25.", "Measured on InAs (F-43m): electronic permittivity 11.8 (single crystal, low-frequency limit of interband (electronic) response).", "Measured on InAs (phase not stated): refractive index 3.42 (below the gap).", "Measured on InAs (F-43m): refractive index 3.44 (high-frequency optical limit).", "Measured on InAs (F-43m): refractive index 3.52 (at 3444 nm).", "Measured on InAs (F-43m): refractive index 3.5 (approximate).", "Measured on InAs (cubic, F-43m): refractive index 3.42 (at 10000 nm).", "Measured on InAs (zincblende, F-43m): refractive index 3.52 (298 K).", "Measured on InAs (zincblende, F-43m): refractive index 3.4.", "Measured on InAs (zincblende, F-43m): refractive index 3.5 (298 K)."], "structure": {"cell": {"a": 4.291, "c": 7.054}, "sites": [["In", "2b", "1/3", "2/3", 0], ["As", "2b", "1/3", "2/3", 0.3742]], "relaxed_in": "r²SCAN+rVV10", "starting_structure": "a calculated one from the Open Quantum Materials Database"}, "ground_state": {"method": "r²SCAN+rVV10", "program": "dft", "energy_above_hull_meV_per_atom": 7, "magnetic_order": "none"}, "notes_on_the_results": {"notes": ["Every transition is moved up by 0.29 eV, which makes the least direct gap 0.47 eV, as in HSE06. That is also its band gap.", "The transition across r²SCAN+rVV10's least direct gap, at Γ, is allowed: its Kane energy 2|p|²/m is 9.0 eV, as a mean over polarisations (14 across c and 0.00 along c). That is summed over the 2 transitions within about 0.03 eV of the lowest. Another strong transition lies only 0.13 eV higher, and isn't counted.", "Some polarisation reaches 1 per μm at 0.52 eV, and at 0.66 eV all of them do, a spread of 0.14 eV. By axis, it is first reached at 0.52 eV across c and 0.66 eV along c.", "Up to 7 eV, the mean ε₂, smoothed, has peaks of 19 at 3.9 eV and 15 at 5.4 eV.", "Light of 589 nm lies above the direct gap, so the index there is the real part of a complex one, which we haven't tested and which can change fast with the wavelength. The mean index rises by 0.3321 from 656 to 486 nm, for an Abbe number of 7.9, which doesn't count, since the crystal absorbs at or near those wavelengths.", "Sunlight (AM1.5G) offers 66.8 mA/cm² above the band gap of 0.47 eV, of which a film 500 nm thick on a mirror, with no reflection at its front, absorbs 62.4. With only the radiative loss of a perfect absorber with that gap, a film's efficiency would be 12.3%. That is as uncertain as the absorption near the edge.", "The shift exceeds the gap that it corrects, so the strength of the absorption near the edge is uncertain.", "Spin–orbit coupling, which is left out, narrows the least direct gap by 0.13 eV, and may move the onsets by as much.", "The onsets share the error of HSE06's gap. In our tests on 27 semiconductors to which it gave under 1 eV, HSE06 missed the measured gap by 0.2 eV on average.", "The remaining notes are on the crystal's structure and ground state.", "The crystal lies 7 meV per atom above another structure of this formula, a measured one (COD 1537448) in space group F-43m.", "In r²SCAN+rVV10, a gap as narrow as this crystal's is often half the real one, or less."]}, "run_times": {"this_property": ["HSE06 single point (4 atoms, 196 k-points): 15 s on 16 vCPUs (AMD EPYC).", "HSE06 single point with band energies (4 atoms, 196 k-points, bands at 3 k-points): 19 s on 16 vCPUs (AMD EPYC).", "r²SCAN+rVV10 single point with independent-particle optics, 2 runs (4 atoms, 320 k-points): 8 s (1 k-point for the optics, 6 empty bands) and 11 min (21 empty bands) on 4 vCPUs.", "Together these used 52 vCPU-minutes."]}}